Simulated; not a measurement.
{"material": "amorphous Ge₂₀Te₅₃Se₂₇", "family": "infrared chalcogenide glasses", "design": {"base": "Te", "second": "Ge", "second_percent": 20, "third": "Se", "third_percent": 27, "fourth": null, "fourth_percent": 0}, "nominal_atomic_percent": {"Ge": 20.0, "Se": 27.0, "Te": 53.0}, "method": "One cell of this glass, which learned potentials quenched from the melt and DFT then relaxed. One cell's values scatter about the glass's. The melts were cooled under a load, which was chosen to bring six trial glasses near their measured densities. So fast a quench leaves more disorder than a real glass has, and the composition may really crystallise or unmix. VASP then calculated the cells in r²SCAN+rVV10 at one k-point, without spin. A cell counts as relaxed if no force is over 0.15 eV/Å. A learned potential proposes how the ions follow a strain or a field, and directions in which it slides are pinned. That can leave one cell's modulus a fifth too high. The moduli are Voigt's averages, an upper bound. Neighbours are counted within 0.4 Å of the sum of their covalent radii but not across four-membered rings, and their means are over the atoms. The mean bond length averages each kind of bond's median. The formation energy is from the elements' crystals and molecules, whose runs had their own cutoff and k-meshes, with no correction. The electrons' responses are plain r²SCAN's. The spectrum is of independent electrons on a finer mesh, with the empty bands raised by HSE06's shift. Tauc's line is fitted where α is 100,000 to 400,000 per cm. The index is at 1550 nm, from that spectrum alone. The index leaves out the defects' absorption, below the Tauc gap or under 0.25 eV in r²SCAN. A nearly gapless cell's index can be a fifth from the others'.", "check_against_measurements": {"summary": "Against measurements on chalcogenide films and glasses, this method's mean error, and its root-mean-square error in a change, were: density 3% low and 4% (32 cases, and 1 with no value); Young's modulus 14% low and 20% (32 cases); index 7% high and 11% (18 cases); dielectric constant κ 4% high and 24% (8 cases, and 2 with no value); Tauc gap 22% low and 29% (27 cases). Over amorphous materials of all sorts, they were 1% high and 2% for 50 bond lengths, and 1% high and 13% for 53 coordination numbers. Between like materials the Tauc gap did no better than predicting no change. There were too few cases to judge dielectric constant κ. No formation energy or thermal conductivity was compared.", "properties": {"density": {"bar": "met", "least_change_taken_as_resolved": "10%"}, "Young's modulus": {"bar": "missed, with an error in a change of 20%, against a bar of 13% and 44% for predicting no change", "least_change_taken_as_resolved": "22%"}, "refractive index": {"bar": "missed, with an error in a change of 11%, against a bar of 3.5% and 22% for predicting no change", "least_change_taken_as_resolved": "13%"}, "mean bond length": {"bar": "missed, with an error in a change of 2.7% among films, against a bar of 2% and 22% for predicting no change", "least_change_taken_as_resolved": "4%"}, "mean coordination number": {"bar": "missed, with an error in a change of 13% (15% among films), against a bar of 10% and 69% for predicting no change", "least_change_taken_as_resolved": "17%"}}, "failed": {"Tauc gap, between like materials": "an error in a change of 29%, against a bar of 9% and 24% for predicting no change"}}, "atoms_in_the_cell": {"Ge": 20, "Se": 27, "Te": 53}, "density_g_per_cm3": 5.116, "youngs_modulus_gpa": 18.091, "mean_coordination": 2.42, "mean_bond_length_angstrom": 2.594, "formation_energy_ev_per_atom": -0.022, "static_dielectric_constant": 17.808, "refractive_index": 3.596, "tauc_gap_ev": 0.878, "bulk_modulus_gpa": 15.163, "shear_modulus_gpa": 6.952, "electronic_dielectric_constant": 11.884, "hse06_gap_between_levels_at_gamma_ev": 1.059, "failures": [], "structure_from_the_learned_potential": {"cubic_cell_side_angstrom": 14.861, "positions_angstrom": {"Ge": [[14.82, 5.461, 2.831], [10.126, 4.447, 14.596], [0.879, 0.829, 12.125], [1.605, 8.625, 4.21], [3.508, 5.293, 4.263], [6.314, 11.4, 0.632], [14.37, 1.05, 6.177], [8.927, 2.811, 9.298], [3.701, 14.184, 4.387], [9.096, 0.226, 7.161], [8.142, 13.786, 13.588], [5.957, 9.378, 10.797], [6.476, 1.677, 4.933], [6.732, 3.983, 13.503], [7.132, 4.328, 2.337], [12.104, 13.042, 6.605], [3.181, 3.408, 13.215], [7.057, 0.566, 1.203], [4.723, 6.675, 12.471], [10.296, 5.485, 10.369]], "Se": [[11.076, 13.256, 8.714], [13.761, 4.084, 4.386], [1.475, 3.108, 11.588], [2.814, 7.124, 5.648], [14.428, 7.794, 3.265], [14.422, 13.62, 6.832], [8.814, 2.892, 13.323], [12.104, 1.797, 6.23], [8.945, 2.766, 6.925], [5.8, 5.854, 3.664], [4.154, 12.295, 0.131], [3.293, 8.961, 2.584], [8.895, 5.664, 1.434], [6.053, 11.757, 10.733], [5.685, 3.397, 0.711], [6.011, 14.712, 13.833], [5.179, 3.154, 11.895], [7.771, 11.421, 13.612], [7.958, 4.847, 9.936], [6.901, 6.332, 13.395], [4.508, 9.016, 12.667], [8.219, 2.558, 3.537], [9.387, 14.453, 0.596], [3.181, 5.693, 14.011], [7.185, 14.456, 5.71], [4.657, 1.294, 3.443], [2.228, 4.931, 2.338]], "Te": [[5.929, 3.302, 6.9], [12.985, 13.015, 14.753], [10.659, 6.97, 8.182], [0.689, 10.562, 5.756], [3.051, 1.637, 0.27], [3.225, 3.288, 5.988], [11.568, 3.161, 9.515], [0.566, 2.072, 8.386], [12.061, 9.355, 8.998], [11.386, 11.486, 3.138], [14.072, 4.787, 0.382], [3.113, 11.441, 6.96], [14.131, 6.029, 9.726], [7.247, 12.938, 2.576], [11.759, 10.567, 5.747], [0.543, 0.661, 14.684], [12.627, 5.653, 6.331], [8.364, 8.352, 11.245], [11.124, 7.148, 4.531], [6.442, 8.901, 1.32], [2.707, 14.036, 11.304], [14.127, 8.909, 12.668], [0.623, 6.554, 12.107], [14.856, 8.3, 8.167], [12.057, 2.99, 0.853], [1.486, 13.841, 3.112], [11.173, 6.256, 12.95], [10.264, 9.699, 14.664], [8.244, 11.194, 7.007], [13.297, 0.226, 11.408], [8.958, 9.478, 2.342], [13.366, 11.986, 9.834], [12.321, 2.725, 12.166], [1.319, 4.645, 7.833], [8.69, 5.988, 5.022], [7.169, 7.239, 7.012], [0.468, 1.466, 3.749], [4.426, 5.907, 9.992], [1.315, 12.12, 12.683], [9.538, 14.241, 11.412], [11.106, 14.751, 4.851], [13.836, 11.235, 1.755], [9.694, 10.573, 10.294], [6.719, 9.489, 5.484], [3.046, 14.224, 6.933], [5.042, 11.988, 3.989], [12.319, 7.872, 0.308], [2.463, 10.343, 0.532], [0.829, 10.234, 10.52], [11.716, 11.548, 12.615], [7.596, 0.617, 9.869], [4.565, 8.421, 8.793], [6.071, 12.455, 8.274]]}}, "structure_relaxed_by_dft": {"cubic_cell_side_angstrom": 14.975, "positions_angstrom": {"Ge": [[14.908, 5.442, 2.834], [10.106, 4.396, 14.922], [0.764, 0.883, 12.286], [1.629, 8.615, 4.187], [3.53, 5.317, 4.253], [6.314, 11.488, 0.68], [14.47, 0.956, 6.376], [9.181, 2.997, 9.312], [3.733, 14.153, 4.47], [9.093, 0.203, 7.343], [8.168, 13.887, 13.684], [6.011, 9.442, 10.821], [6.47, 1.581, 4.98], [6.69, 4.053, 13.77], [7.123, 4.324, 2.481], [12.27, 13.092, 6.661], [3.141, 3.496, 13.359], [7.046, 0.637, 1.101], [4.759, 6.757, 12.62], [10.524, 5.961, 10.272]], "Se": [[11.172, 13.534, 8.734], [13.746, 4.087, 4.354], [1.445, 3.151, 11.735], [2.811, 7.121, 5.661], [14.568, 7.81, 3.194], [14.594, 13.607, 7.031], [8.733, 2.861, 13.675], [12.19, 1.642, 6.368], [8.976, 2.695, 6.944], [5.879, 5.82, 3.896], [4.096, 12.32, 0.338], [3.38, 8.921, 2.602], [8.913, 5.637, 1.621], [6.155, 11.818, 10.764], [5.558, 3.591, 0.853], [6.103, 14.961, 13.79], [5.181, 3.259, 12.077], [7.738, 11.526, 13.733], [8.22, 5.02, 9.955], [6.929, 6.388, 13.572], [4.57, 9.106, 12.718], [8.211, 2.498, 3.587], [9.344, 14.509, 0.663], [3.137, 5.823, 14.123], [7.284, 14.506, 5.751], [4.618, 1.201, 3.521], [2.206, 4.856, 2.36]], "Te": [[5.887, 3.203, 6.94], [12.964, 13.344, 14.724], [10.768, 7.331, 7.974], [0.759, 10.58, 5.724], [3.101, 1.645, 0.204], [3.203, 3.278, 5.944], [11.784, 3.49, 9.503], [0.693, 1.987, 8.495], [12.263, 9.483, 8.965], [11.409, 11.681, 3.226], [14.155, 4.777, 0.369], [3.188, 11.392, 6.989], [14.241, 6.074, 9.701], [7.255, 13.087, 2.57], [11.892, 10.627, 5.812], [0.602, 0.518, 14.841], [12.786, 5.774, 6.188], [8.44, 8.472, 11.324], [11.181, 7.117, 4.361], [6.52, 8.97, 1.313], [2.604, 14.277, 11.304], [14.474, 9.049, 12.464], [0.69, 6.617, 12.052], [0.018, 8.335, 8.138], [12.183, 2.9, 0.732], [1.449, 13.784, 3.306], [11.117, 6.24, 13.327], [10.294, 9.806, 14.812], [8.272, 11.194, 7.026], [13.227, 0.484, 11.588], [9.016, 9.572, 2.321], [13.288, 12.358, 10.123], [12.341, 3.063, 12.224], [1.355, 4.572, 7.831], [8.836, 5.923, 5.15], [7.21, 7.216, 7.099], [0.498, 1.305, 3.952], [4.597, 5.888, 10.171], [1.555, 12.192, 12.701], [9.641, 14.336, 11.56], [11.467, 14.704, 4.766], [13.779, 11.614, 1.699], [9.798, 10.639, 10.286], [6.716, 9.438, 5.567], [3.124, 14.155, 7.04], [5.128, 11.997, 4.046], [12.331, 7.957, 0.227], [2.606, 10.219, 0.525], [0.996, 10.444, 10.5], [11.778, 11.729, 12.525], [7.836, 0.823, 10.004], [4.632, 8.37, 8.86], [6.183, 12.53, 8.299]]}}, "run_times": ["melt and quench on a learned NEP in LAMMPS, and an anneal on PET-MAD-S 1.6, 6 runs (100 atoms): 1,042 to 1,147 s each on 4 vCPUs (AMD EPYC).", "r²SCAN+rVV10 relaxation in VASP, 6 runs (100 atoms): 1,031 to 1,864 s each on 16 vCPUs (AMD EPYC, Intel Xeon).", "r²SCAN response to a field in VASP, 4 runs (100 atoms): 2,059 to 6,875 s each on 16 vCPUs (AMD EPYC).", "r²SCAN+rVV10 force constants in VASP, 4 runs (100 atoms): 828 to 1,121 s each on 16 vCPUs (AMD EPYC).", "r²SCAN+rVV10 elastic constants in VASP, 6 runs (100 atoms): 949 to 1,805 s each on 16 vCPUs (AMD EPYC).", "HSE06 levels in VASP, 4 runs (100 atoms): 276 to 388 s each on 16 vCPUs (AMD EPYC).", "r²SCAN optical spectrum in VASP, 4 runs (100 atoms): 406 to 1,507 s each on 16 vCPUs (AMD EPYC, Intel Xeon)."]}